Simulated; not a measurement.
{"material": "amorphous Ti₆₉Al₂₅B₆", "family": "amorphous metals", "design": {"base": "Ti", "second": "B", "second_percent": 6, "third": "Al", "third_percent": 25, "fourth": null, "fourth_percent": 0}, "nominal_atomic_percent": {"Al": 25.0, "B": 6.0, "Ti": 69.0}, "method": "The learned potential PET-MAD-S 1.6 cooled 6 melts of about 100 atoms (starting temperature 2900 to 3100 K) at 79 to 250 K/ps, with its pressure corrected to DFT's, to 45% of their starting temperature, and then to 300 K in a few ps. r²SCAN then relaxed each glass's atoms and volume at 0 K. So fast a quench leaves more disorder than a real glass has, and the composition may really crystallise or unmix. VASP then calculated the cells in r²SCAN at one k-point, without spin. A cell counts as relaxed if no force is over 0.15 eV/Å. A learned potential proposes how the ions follow a strain, and directions in which it slides are pinned. That can leave one cell's modulus a fifth too high. The moduli are Voigt's averages, an upper bound. Neighbours are counted within the mean of their solid-angle shells (but within 0.4 Å of the sum of their covalent radii for a pair of B or P with B, Si, P or Ge), and their means are over the atoms. The mean bond length is over all those pairs. The check against measurements used each kind of bond's median instead, and not this mean. In the list of neighbours alone, the pairs of Ti with any metal are instead counted up to the first minimum in each pair's radial distribution function, pooled over our metallic glasses: 3.70 Å for Al–Ti and 3.84 Å for Ti–Ti. Those minima are broad, and cutoffs that were 0.1 Å shorter would lower the count around Ti by 3%. The longest of those pairs needn't touch. The solid-angle shells leave out a large atom's furthest neighbours, so the mean coordination number is under this list's average of 13.0, and the mean bond length is shorter than it would be over this list's pairs. Counts up to those minima weren't in the check against measurements. The formation energy is from the elements' crystals and molecules, whose runs had their own cutoff and k-meshes, with no correction.", "check_against_measurements": {"summary": "Against measurements on amorphous metals, this method's mean error, and its root-mean-square error in a change, were: density 3% high and 9% (31 cases); Young's modulus 9% low and 17% (58 cases, and 2 with no value). Over amorphous materials of all sorts, they were 1% high and 2% for 50 bond lengths, and 1% high and 13% for 53 coordination numbers. No formation energy or thermal conductivity was compared. Magnetisations were compared almost only for alloys rich in Fe, Co and Ni. The spins start parallel, so a dilute alloy can keep a moment here and really be no ferromagnet, as Co₄₅Y₅₅ did, with 0.12 T.", "properties": {"density": {"bar": "missed, with an error in a change of 9%, against a bar of 5.5% and 80% for predicting no change", "least_change_taken_as_resolved": "10%"}, "Young's modulus": {"bar": "missed, with an error in a change of 17% (20% among films), against a bar of 11% and 81% for predicting no change", "least_change_taken_as_resolved": "22%"}}}, "density_g_per_cm3": {"mean": 4.134, "standard_error": 0.004, "cells": 6}, "youngs_modulus_gpa": null, "mean_coordination": {"mean": 11.927, "standard_error": 0.021, "cells": 6}, "mean_bond_length_angstrom": {"mean": 2.864, "standard_error": 0.002, "cells": 6}, "formation_energy_ev_per_atom": {"mean": -0.152, "standard_error": 0.005, "cells": 6}, "reuss_lower_bound_on_youngs_modulus_gpa": null, "neighbours": {"Al": {"Al": {"number": 1.973, "median_distance_angstrom": 2.751}, "B": {"number": 0.3, "median_distance_angstrom": 2.306}, "Ti": {"number": 9.627, "median_distance_angstrom": 2.834}}, "B": {"Al": {"number": 1.25, "median_distance_angstrom": 2.306}, "B": {"number": 0.167, "median_distance_angstrom": 1.732}, "Ti": {"number": 7.222, "median_distance_angstrom": 2.384}}, "Ti": {"Al": {"number": 3.488, "median_distance_angstrom": 2.834}, "B": {"number": 0.628, "median_distance_angstrom": 2.384}, "Ti": {"number": 9.729, "median_distance_angstrom": 2.956}}}, "notes_on_the_results": {"why_null": "Values of youngs_modulus_gpa and reuss_lower_bound_on_youngs_modulus_gpa that aren't known to be sound are left out.", "remarks": ["1 of the 6 melts showed Bragg peaks at first, and ended amorphous only when cooled again, faster.", "Cell 1 gave no elastic constants. The learned potential, which proposes the ions' moves, kept sliding into other minima.", "Cell 5 gave no elastic constants. The learned potential, which proposes the ions' moves, kept sliding into other minima."]}, "run_times": ["melt and quench on the learned potential PET-MAD-S 1.6, 6 runs (97 to 103 atoms): 4,488 to 9,000 s each on 4 vCPUs (AMD EPYC).", "r²SCAN relaxation in VASP, 6 runs (97 to 103 atoms): 1,100 to 2,655 s each on 16 vCPUs (AMD EPYC, Intel Xeon).", "r²SCAN elastic constants in VASP, with no result, 2 runs: 366 to 1,461 s each on 16 vCPUs (AMD EPYC, Intel Xeon).", "r²SCAN elastic constants in VASP, 4 runs (97 to 103 atoms): 1,142 to 3,169 s each on 16 vCPUs (AMD EPYC, Intel Xeon)."]}